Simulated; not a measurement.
{"formula": "Bi3GaS6", "space_group": "Cmc2_1", "property": "surface energy and band edges", "of": {"face": "(0 0 1)", "terminations": ["Bi, with 4 S (out of 5 S) at 1.40 Å and S at 1.59 Å beneath it as cut", "S (out of 5 S), with 2 Bi at 1.93 Å beneath it as cut"]}, "method": {"name": "r²SCAN+rVV10 on a slab", "program": "dft"}, "notes": ["The cut isn't flat, but goes round some atoms.", "The cut breaks 16.1 Bi–S (2.71 to 3.01 Å) bonds per nm², for the two new faces together.", "The slab's two sides differ, so its energy and stress are their means, and any pair of numbers is in the order of the terminations.", "The slab is bare and stoichiometric. A learned potential (PET-OMat) chose its cut.", "The values leave out spin–orbit coupling.", "The remaining notes are on the crystal's structure and ground state.", "Without spin–orbit coupling, the gap in r²SCAN+rVV10 of a compound of Pb, Bi or Po can be far wider than the real one, as it is in PbTe and Bi₂Te₃.", "With spin–orbit coupling a gap in r²SCAN+rVV10 is usually too narrow, so it needn't be nearer the real one than the gap without."], "caution": "Some of these results are doubtful; see the notes after them.", "structure": {"cell": {"a": 10.984, "b": 13.597, "c": 6.538}, "sites": [["Bi", "4a", 0, 0.1019, 0], ["Bi", "8b", 0.1861, 0.3959, 0.0706], ["Ga", "4a", 0, 0.3022, 0.6146], ["S", "4a", 0, 0.2798, 0.2744], ["S", "4a", 0, 0.4553, 0.7572], ["S", "8b", 0.1608, 0.028, 0.2877], ["S", "8b", 0.1639, 0.2353, 0.7826]], "relaxed_in": "r²SCAN+rVV10", "starting_structure": "a calculated one from the Alexandria database", "slab": {"atoms": 60, "thickness_A": 19.6, "surface_cell": {"a": 8.74, "b": 8.74, "gamma": 102.1}}}, "values": {"mean_surface_energy_J_per_m2": null, "ionisation_energy_eV": null, "electron_affinity_eV": null}, "ground_state": {"method": "r²SCAN+rVV10", "program": "dft", "energy_above_hull_meV_per_atom": 34, "magnetic_order": "none"}, "notes_on_the_results": {"notes": ["As cut, the slab has an electric field inside, from a polar cut or from charge that passes between its sides, and it wasn't relaxed. Another termination of this face needn't have one. Such a field tilts a slab's levels, and makes its energy depend on its thickness. So its figures are unreliable, and none is given as a value."], "on_the_method": {"known_error": "None applies, since it gives no value."}}, "run_times": {"this_property": ["The learned potential PET-OMat, first guess at the structure, which DFT may not use (20 atoms): 13 s on 4 vCPUs (AMD EPYC).", "The learned potential PET-OMat, screening and relaxations of candidate slabs, 4 runs (at most 128 atoms): from 2.0 min (1 face) to 10 min (13 faces) on 16 vCPUs (AMD EPYC), summing to 19 min.", "r²SCAN+rVV10 relaxation in a fixed cell, 11 runs (cell with vacuum): from 24 s (40 atoms, 6 k-points, 5 steps) to 2.6 min (100 atoms, 3 k-points, 16 steps) on 16 vCPUs (AMD EPYC), summing to 9.9 min.", "r²SCAN+rVV10 relaxation in a fixed cell (60 atoms, 3 k-points, cell with vacuum, 8 steps): 3.2 min on 4 vCPUs (Intel Xeon Platinum 8488C).", "r²SCAN+rVV10 single point, 18 runs: from 11 s (40 atoms, 4 k-points, cell with vacuum) to 2.5 min (60 atoms, 49 k-points, cell with vacuum) on 16 vCPUs (AMD EPYC), summing to 12 min.", "r²SCAN+rVV10 single point, 6 runs: from 21 s (20 atoms, 48 k-points) to 47 s (40 atoms, 4 k-points, cell with vacuum) on 4 vCPUs, summing to 3.5 min.", "r²SCAN+rVV10 single point with band energies, 6 runs (cell with vacuum): from 65 s (60 atoms, 8 k-points, bands at 14 k-points) to 3.7 min (100 atoms, 8 k-points, bands at 14 k-points) on 16 vCPUs (AMD EPYC), summing to 11 min.", "r²SCAN+rVV10 single point with band energies, 2 runs (20 atoms, bands at 1 k-point): 18 s (16 k-points) and 25 s (36 k-points) on 4 vCPUs (AMD EPYC).", "HSE06 single point with band energies (20 atoms, 36 k-points, bands at 6 k-points): 45 s on 32 vCPUs (AMD EPYC).", "HSE06 single point, 5 runs (cell with vacuum): from 56 s (40 atoms, 4 k-points) to 2.0 min (60 atoms, 2 k-points) on 16 vCPUs (AMD EPYC), summing to 6.3 min.", "Together these used 16 vCPU-hours.", "These runs were for 7 cuts of its faces together."]}}